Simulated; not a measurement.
{"subject": "Segregation of Hf to the coincidence interface of Cu(111) with Ta-terminated trigonal Ta2N(0001)", "series": ["Guests at the coincidence interface of Cu(111) with Ta-terminated trigonal Ta2N(0001), in which the guest changes", "Hf at the interfaces of Cu (fcc), in which the other material or the faces that meet changes"], "method": "Plane-wave PAW r²SCAN, at a cutoff of 510 eV, with no spin–orbit coupling, zero-point energy or entropy. The periodic cell has 145 sites and one guest for every 0.72 nm² of the interface, 9.1 Å from its images. Its size is fixed, and its second interface, whose atoms are held, is 14.7 Å away across the Cu. The learned potential PET-MAD proposed forms at the interface from 25 starts. r²SCAN relaxed 7 of those forms, mostly the likeliest to be lowest. The perfect crystal, in a cell of 108 sites, was searched likewise. The starts had the guest both on sites and in holes, and an atom that it replaces goes to the perfect crystal. A guest beside a vacancy wasn't tried, and a large one may lie lower there. Nor was it tried on the sites of the Ta2N or inside that, where it may lie lower. Relaxations ran to 0.015 eV/Å, looser than the program's default, on 6 k-points with a Gaussian smearing of 0.25 eV. Each energy is a single point on 34 k-points, at a smearing of 0.15 eV, with a search for lower electronic states, extrapolated to no smearing. In those the program solves a few k-points and interpolates to the rest, which isn't its default, and the search's trials take a coarser mesh. The other cells' meshes are about as dense. The other methods are such single points on r²SCAN's lowest structures, scaled to their own volume of Cu: PBEsol (480 eV, lengths × 0.9964) and RPBE (480 eV, lengths × 1.0269). Neighbours are an element's atoms up to 1.25 times as far as its nearest. A segregation energy is a form's energy less that of the guest's lowest form in the perfect crystal, so a negative one means that the interface binds it. Whether the guest would dissolve or precipitate isn't tested.", "known_errors": "In our tests on 6 cases at interfaces, twice the area moved the lowest segregation energy by 0.04 eV on average (8% of the mean size, and at most 0.11 eV), and the change in the work of separation by 0.07 eV on average (8% of the mean size, and at most 0.18 eV). Harder searches on other potentials found a form over 0.05 eV lower, in the bulk or at the interface, in none of 20 random cases, and on the faces in 4 of 20. None of those tests had a compound wire or SiO2. ", "lab_check": "Too few measurements could be compared to pass or fail our segregation energies at interfaces. Against the only one, a loosely measured enthalpy at Al's interface with Al₂O₃, r²SCAN bound the guest too weakly, by 57% of the measured size.", "clean_interface": {"method": "r²SCAN", "surface_cells_of_wire_and_partner": [13, 9], "angle_between_their_shortest_lattice_vectors_deg": 13.9, "wire_strain_percent": 0, "partner_principal_strains_percent": [-1.2, -1.2], "wire_thickness_A": 14.7, "partner_thickness_A": 9.8, "wire_atoms_in_a_full_layer": 13, "wire_atoms_added_at_the_interface": 0, "wires_outer_layers": [{"atoms": 13, "spacing_from_the_partners_first_layer_A": 2.23}], "pairs_across_the_interface": {"Cu-N": {"shortest_A": 3.5}, "Cu-Ta": {"shortest_A": 2.48, "within_3.62_A": {"pairs_per_nm2": 51.4, "mean_A": 2.85}}}, "work_of_separation_J_m2": 3.96, "work_of_parting_one_layer_within_the_wire_J_m2": 2.92, "found_by": "learned potentials' searches over translations and the number of the wire's atoms, with the lowest forms relaxed in r²SCAN. The orientation and termination were chosen, and the interface was kept sharp."}, "in_the_perfect_crystal": [{"form": "in place of Cu", "r²SCAN": {"site_without_the_guest": {"neighbours": "12 Cu at a mean 2.53 Å", "Voronoi_volume_A3": 11.4}, "guest_to_neighbours_A": {"Cu": [2.62, 2.62, 2.62, 2.62, 2.62, 2.62, 2.62, 2.62, 2.62, 2.62, 2.62, 2.62]}, "guest_Voronoi_volume_A3": 12.7, "largest_move_of_the_host_A": 0.09, "guest_Bader_charge_e": 1.55, "guest_Hirshfeld_moment_muB": 0.0}, "PBEsol": {"guest_Hirshfeld_moment_muB": 0.0}, "RPBE": {"guest_Hirshfeld_moment_muB": 0.0}}], "at_the_interface": [{"form": "in place of Cu, 3.1 Å from the plane", "such_places_per_nm2": 1.39, "r²SCAN": {"site_without_the_guest": {"neighbours": "12 Cu at a mean 2.55 Å", "Voronoi_volume_A3": 11.8}, "guest_to_neighbours_A": {"Cu": [2.61, 2.61, 2.61, 2.64, 2.64, 2.64, 2.66, 2.66, 2.66, 2.66, 2.66, 2.66]}, "guest_Voronoi_volume_A3": 13.0, "largest_move_of_the_host_A": 0.11, "guest_Bader_charge_e": 1.56, "guest_Hirshfeld_moment_muB": 0.0, "segregation_energy_eV": -0.3}, "PBEsol": {"guest_Hirshfeld_moment_muB": 0.0}, "RPBE": {"guest_Hirshfeld_moment_muB": 0.0}}, {"form": "in place of Cu, 1.1 Å from the plane (the roomiest site)", "such_places_per_nm2": 4.17, "r²SCAN": {"site_without_the_guest": {"neighbours": "9 Cu at a mean 2.56 Å and 2 Ta at a mean 2.74 Å", "Voronoi_volume_A3": 12.6}, "guest_to_neighbours_A": {"Cu": [2.55, 2.57, 2.58, 2.59, 2.59, 2.6, 2.6, 2.74, 2.89, 3.14], "Ta": [2.76, 3.04, 3.29]}, "guest_Voronoi_volume_A3": 14.0, "largest_move_of_the_host_A": 0.21, "guest_Bader_charge_e": 1.37, "guest_Hirshfeld_moment_muB": 0.0, "segregation_energy_eV": -0.22}}, {"form": "in place of Cu, 3.1 Å from the plane", "such_places_per_nm2": 4.17, "r²SCAN": {"site_without_the_guest": {"neighbours": "12 Cu at a mean 2.55 Å", "Voronoi_volume_A3": 11.7}, "guest_to_neighbours_A": {"Cu": [2.56, 2.6, 2.6, 2.6, 2.61, 2.64, 2.64, 2.66, 2.67, 2.67, 2.68, 2.76, 3.17]}, "guest_Voronoi_volume_A3": 13.0, "largest_move_of_the_host_A": 0.12, "guest_Bader_charge_e": 1.54, "guest_Hirshfeld_moment_muB": 0.0, "segregation_energy_eV": -0.19}}, {"form": "in place of Cu, 3.2 Å from the plane", "such_places_per_nm2": 4.17, "r²SCAN": {"site_without_the_guest": {"neighbours": "12 Cu at a mean 2.55 Å", "Voronoi_volume_A3": 11.7}, "guest_to_neighbours_A": {"Cu": [2.53, 2.58, 2.62, 2.63, 2.63, 2.64, 2.65, 2.66, 2.67, 2.69, 2.74, 2.8]}, "guest_Voronoi_volume_A3": 13.2, "largest_move_of_the_host_A": 0.28, "guest_Bader_charge_e": 1.56, "guest_Hirshfeld_moment_muB": 0.0, "segregation_energy_eV": -0.19}}, {"form": "in place of Cu, 1.1 Å from the plane", "such_places_per_nm2": 4.17, "r²SCAN": {"site_without_the_guest": {"neighbours": "8 Cu at a mean 2.52 Å and 3 Ta at a mean 2.82 Å", "Voronoi_volume_A3": 12.5}, "guest_to_neighbours_A": {"Cu": [2.51, 2.58, 2.6, 2.6, 2.61, 2.64, 2.65, 2.66, 2.85], "Ta": [2.87, 2.93, 3.15]}, "guest_Voronoi_volume_A3": 14.0, "largest_move_of_the_host_A": 0.24, "guest_Bader_charge_e": 1.37, "guest_Hirshfeld_moment_muB": 0.0, "segregation_energy_eV": -0.18}}, {"form": "in place of Cu, 3.2 Å from the plane", "such_places_per_nm2": 4.17, "r²SCAN": {"site_without_the_guest": {"neighbours": "12 Cu at a mean 2.53 Å", "Voronoi_volume_A3": 11.4}, "guest_to_neighbours_A": {"Cu": [2.57, 2.58, 2.59, 2.6, 2.61, 2.61, 2.62, 2.64, 2.64, 2.65, 2.66, 2.71]}, "guest_Voronoi_volume_A3": 12.8, "largest_move_of_the_host_A": 0.15, "guest_Bader_charge_e": 1.52, "guest_Hirshfeld_moment_muB": 0.0, "segregation_energy_eV": -0.17}}, {"form": "in place of Cu, 1.2 Å from the plane (the tightest site)", "such_places_per_nm2": 1.39, "r²SCAN": {"site_without_the_guest": {"neighbours": "9 Cu at a mean 2.44 Å and 1 Ta at a mean 2.48 Å", "Voronoi_volume_A3": 11.2}, "guest_off_that_site_A": 0.87, "guest_to_neighbours_A": {"Cu": [2.5, 2.56, 2.58, 2.59, 2.6, 2.61, 2.71, 2.73, 2.79], "Ta": [2.71, 3.2]}, "guest_Voronoi_volume_A3": 14.1, "largest_move_of_the_host_A": 0.98, "guest_Bader_charge_e": 1.37, "guest_Hirshfeld_moment_muB": 0.0, "segregation_energy_eV": 0.27}}], "lowest_form": {"segregation_energy_eV": {"r²SCAN": -0.3, "PBEsol": -0.29, "RPBE": -0.37}, "agreement": "The methods agree on the sign. In r²SCAN, PBEsol and RPBE the interface binds the guest. They span 0.08 eV, or 22% of the largest."}, "cohesion": {"method": "The cell is parted between its two materials by 13 Å of vacuum, with a dipole correction, and relaxed. The change in the work of separation is the guest's energy on the faces less that in its lowest form at the interface (Rice and Wang's measure), so a positive one strengthens it and a negative one embrittles it. This is ideal brittle parting, with no plasticity, and it matters only as far as the guest gathers there. r²SCAN relaxed 4 of the potential's forms on the faces. The two materials stay joined at the cell's second interface.", "lab_check": "This sort missed its lab check, of the sign of a guest's effect on adhesion. With the guest in the lowest form that counted on either face, r²SCAN (in some cases r²SCAN+rVV10) had the right sign in 12 of 13 cases where it lowers a measured adhesion, and in 6 of 11 where it raises one (3 of 11 before we found values on oxides' faces unsound, and stopped counting them). With the guest kept on the wire's face those were 9 of 13 and 9 of 11. Most of the measurements are loose, and a bare face can be far more reactive than a real one.", "doubts": ["Some of these results are doubtful; see the notes after them."], "with_the_guest_on_the_face_of_the_wire": {"form": "in place of Cu, 1.9 Å beneath the outermost plane of the face of Cu", "r²SCAN": {"site_without_the_guest": {"neighbours": "12 Cu at a mean 2.52 Å", "Voronoi_volume_A3": 11.4}, "guest_to_neighbours_A": {"Cu": [2.59, 2.6, 2.6, 2.61, 2.61, 2.61, 2.61, 2.61, 2.61, 2.72, 2.72, 2.72]}, "guest_Voronoi_volume_A3": 12.9, "largest_move_of_the_host_A": 0.29, "guest_Bader_charge_e": 1.57, "guest_Hirshfeld_moment_muB": 0.0, "change_in_work_function_eV": -0.03, "segregation_energy_eV": -0.23}, "PBEsol": {"guest_Hirshfeld_moment_muB": 0.0}, "RPBE": {"guest_Hirshfeld_moment_muB": 0.0}, "change_in_work_of_separation_eV_per_guest": {"r²SCAN": 0.07, "PBEsol": 0.07, "RPBE": 0.16}, "at_this_coverage": {"r²SCAN": {"J_m2": 0.02, "percent_of_the_clean_work": 0.4}}, "agreement": "The methods agree on the sign. In r²SCAN, PBEsol and RPBE it raises the work of separation of the interface. They span 0.09 eV, or 56% of the largest."}, "with_the_guest_on_the_face_of_the_other_material": {"form": "added, 2.2 Å beyond the outermost plane of the face of Ta2N", "r²SCAN": {"guest_to_neighbours_A": {"Ta": [2.78, 2.78, 2.78]}, "largest_move_of_the_host_A": 0.04, "guest_Bader_charge_e": 0.28, "guest_Hirshfeld_moment_muB": 1.02, "change_in_work_function_eV": -1.5, "segregation_energy_eV": 0.14}, "PBEsol": {"guest_Hirshfeld_moment_muB": 0.82}, "RPBE": {"guest_Hirshfeld_moment_muB": 0.93}, "change_in_work_of_separation_eV_per_guest": {"r²SCAN": 0.43, "PBEsol": 0.73}, "at_this_coverage": {"r²SCAN": {"J_m2": 0.1, "percent_of_the_clean_work": 2.4}}}, "notes_on_the_results": {"doubts": ["The clean Cu parts more easily within itself, so this isn't where the joint would break, and its own atoms may also gain by staying on the other face."]}}, "structure": {"about": "The lowest form at the interface, relaxed in r²SCAN, in Å, from the guest outwards. The interface is normal to z.", "cell": [[8.849, 2.19, 0.0], [-6.321, 6.569, 0.0], [0.0, 0.0, 24.458]], "atoms": "Hf 0.00 0.00 0.00; Cu -1.37 2.23 0.01; Cu -1.25 -2.30 0.01; Cu 2.61 0.07 0.01; Cu 1.22 2.34 -0.08; Cu -2.64 -0.11 -0.08; Cu 1.42 -2.23 -0.08; Cu -1.30 0.75 -2.19; Cu 1.30 0.75 -2.19; Cu 0.00 -1.50 -2.19; Cu 1.39 -0.57 2.19; Cu -1.19 -0.91 2.19; Cu -0.19 1.49 2.19; Cu 0.42 -2.81 2.04; Cu -2.64 1.05 2.04; Cu 2.23 1.77 2.04; Cu -0.03 2.90 -2.13; Cu -2.50 -1.48 -2.13; Cu 2.53 -1.43 -2.14; Cu -3.75 2.13 -0.20; Ta 0.00 0.00 4.32; Cu -2.64 -2.77 2.09; Cu 3.72 -0.89 2.09; Cu -1.08 3.68 2.09; Cu 3.82 -2.17 -0.07; Cu -3.79 0.72 -2.20; Cu 2.52 2.92 -2.20; Cu 1.27 -3.64 -2.20; Cu -2.53 2.94 -2.17; Cu 3.81 0.71 -2.17; Cu -1.29 -3.66 -2.17; Cu -1.26 -0.73 -4.24; Cu 0.01 1.45 -4.24; Cu 1.26 -0.73 -4.24; Cu 2.84 -3.22 2.02; Cu -4.21 -0.84 2.02; Cu 1.38 4.08 2.02; Cu 5.06 -0.04 -0.07; Cu -5.12 -0.01 -0.20; Cu -2.54 1.47 -4.25; Cu -0.01 -2.94 -4.25; Cu 2.55 1.46 -4.25; Ta 2.09 -2.17 4.28; Ta -0.87 -2.90 4.27; Ta -2.93 -0.71 4.28; Ta 2.95 0.70 4.27; Ta 0.84 2.90 4.28; Ta -2.08 2.21 4.27; Cu -5.06 1.46 1.68; Cu 5.06 -1.46 -2.15; Cu -3.78 -0.73 -4.22; Cu 1.26 3.64 -4.22; Cu -1.26 3.65 -4.21; Cu -2.52 -2.92 -4.21; Cu 2.52 -2.91 -4.22; Cu 3.79 -0.73 -4.21; N -1.26 -1.21 5.61; N 1.69 -0.48 5.61; N -0.42 1.71 5.61; Cu 0.01 0.00 -6.34; N 0.84 -3.42 5.55; N -3.38 0.99 5.55; N 2.55 2.44 5.55; Cu 6.29 -2.18 -0.07; Cu -6.29 2.25 -0.20; Ta -5.06 1.46 4.17; Cu -5.05 1.46 -4.22; Cu -1.24 -2.19 -6.29; Cu -1.26 2.17 -6.29; Cu 2.52 0.01 -6.29; Cu -2.52 0.00 -6.31; Cu 1.27 2.19 -6.31; Cu 1.27 -2.19 -6.31; Ta 5.06 -1.45 4.31; Ta 0.43 -1.70 6.86; Ta -1.69 0.50 6.86; Ta 1.27 1.23 6.86; N 3.79 -2.67 5.57; N 4.64 0.26 5.58; Cu 3.78 -2.19 -6.25; Cu -3.81 2.18 -6.28; Ta -2.53 -2.43 6.86; Ta 3.38 -0.96 6.86; Ta -0.84 3.42 6.86; Cu 5.06 0.02 -6.25; Cu -5.05 0.02 -6.28; Ta -4.63 -0.23 6.83; Ta -3.79 2.68 6.83; Cu -1.30 0.69 -8.42; Cu 0.06 -1.47 -8.42; Cu 1.26 0.79 -8.42; Cu -2.48 -1.51 -8.34; Cu -0.06 2.91 -8.34; Cu 2.56 -1.40 -8.34; N 6.75 -1.95 5.57; Cu -1.21 -3.70 -8.29; Cu -2.59 2.91 -8.29; Cu -6.30 2.18 -6.28; Cu 3.82 0.79 -8.29; Cu 6.34 -2.20 -6.25; Ta 0.01 0.00 9.20; Cu -3.79 0.72 -8.38; Cu 1.28 -3.65 -8.38; Cu 2.53 2.93 -8.38; Ta -2.10 2.19 9.20; Ta -2.95 -0.74 9.20; Ta -0.84 -2.93 9.20; Ta 0.85 2.92 9.20; Ta 2.96 0.73 9.20; Ta 2.12 -2.20 9.20; Cu 5.06 -1.46 -8.21; Ta -6.74 1.95 6.84; Ta -5.05 1.46 9.19; N -1.26 -1.22 10.46; N -0.42 1.71 10.46; N 1.70 -0.49 10.46; Cu -1.14 -0.90 -10.51; Cu -0.19 1.44 -10.51; Cu 1.36 -0.55 -10.51; Ta 5.06 -1.46 9.23; Cu -2.63 1.56 -10.48; Cu -0.03 -3.07 -10.48; Cu 2.68 1.50 -10.48; Cu 3.98 -0.57 -10.26; N -3.36 0.97 10.47; N 0.86 -3.40 10.47; N 2.53 2.43 10.47; Cu -3.54 -0.74 -10.43; Cu 1.14 3.44 -10.43; Cu 2.42 -2.70 -10.43; N 4.63 0.22 10.50; N 3.82 -2.68 10.50; Cu 4.83 -2.85 -10.26; Cu -5.05 1.46 -10.52; Ta -1.67 0.49 11.76; Ta 0.42 -1.70 11.76; Ta 1.27 1.21 11.76; Cu 6.38 -0.97 -10.26; Ta -2.52 -2.38 11.81; Ta -0.79 3.37 11.81; Ta 3.33 -1.00 11.81; N 6.74 -1.93 10.50; Ta -3.78 2.66 11.76; Ta -4.64 -0.24 11.76; Ta -6.72 1.95 11.76"}, "run_times": ["relaxations with the learned potential PET-MAD, which propose the guest's sites, 3 runs (108 to 145 atoms): 149 to 366 s each on 16 vCPUs (AMD EPYC).", "r²SCAN relaxation, 4 runs (108 to 109 atoms): 95 to 245 s each on 8 vCPUs (AMD EPYC).", "r²SCAN single point, with a search for lower electronic states, in the DFT code, 2 runs (108 to 145 atoms): 36 to 105 s each on one H200.", "r²SCAN single point, with a search for lower electronic states, in the DFT code, 9 runs (108 to 145 atoms): 1,137 to 2,333 s each on 16 vCPUs (AMD EPYC, Intel Xeon).", "PBEsol stresses of the perfect crystal, for its lattice, in the DFT code (1 atoms): 4 s on 16 vCPUs (AMD EPYC).", "PBEsol single point, with a search for lower electronic states, in the DFT code, 3 runs (108 to 146 atoms): 22 to 47 s each on one H100.", "PBEsol single point, with a search for lower electronic states, in the DFT code, 2 runs (108 to 145 atoms): 22 to 41 s each on one H200.", "RPBE stresses of the perfect crystal, for its lattice, in the DFT code (1 atoms): 5 s on 16 vCPUs (AMD EPYC).", "RPBE single point, with a search for lower electronic states, in the DFT code, 4 runs (108 to 146 atoms): 25 to 51 s each on one H100.", "r²SCAN relaxation, in which at least one calculation stopped for want of memory: 472 s on 8 vCPUs (AMD EPYC).", "r²SCAN relaxation, 2 runs (145 atoms): 14 to 30 s each on one H200.", "r²SCAN relaxation, 13 runs (145 to 146 atoms): 409 to 1,442 s each on 16 vCPUs (AMD EPYC, AMD EPYC 9755, Intel Xeon).", "PBEsol single point, with a search for lower electronic states, in the DFT code, 2 runs (145 atoms): 691 to 1,084 s each on 16 vCPUs (AMD EPYC).", "RPBE single point, with a search for lower electronic states, in the DFT code, 2 runs (145 atoms): 972 to 978 s each on 16 vCPUs (AMD EPYC, Intel Xeon 6975P-C).", "r²SCAN relaxation, 2 runs (145 to 146 atoms): 27 to 41 s each on one H100.", "r²SCAN single point, with a search for lower electronic states, in the DFT code, 3 runs (145 to 146 atoms): 85 to 119 s each on one H100.", "RPBE single point, with a search for lower electronic states, in the DFT code (145 atoms): 56 s on one H200."]}